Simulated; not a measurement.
{"formula": "SrInBr2Cl", "space_group": "P2_1/m", "property": "spin–orbit splittings at the band edges", "method": {"name": "r²SCAN with spin–orbit coupling", "program": "dft", "known_error": "In our tests on 11 semiconductors with no atom heavier than tellurium, r²SCAN's split-off energies were typically 5% under the measured ones (in Carrier and Wei, arXiv:cond-mat/0403409), while its gaps are usually too narrow, and its spin splittings have had only one test against measurement (Sakano et al., arXiv:1205.3005)."}, "notes": ["The bands, and so the gap, were made self-consistent with spin–orbit coupling, with no atom moved.", "The crystal has an inversion, which with time reversal keeps every level twofold, so no band's spins are split.", "Coordinates of k are in the reciprocal axes of the conventional cell.", "The remaining notes are on the crystal's structure and ground state.", "The gap of a halide in r²SCAN+rVV10 is typically 25 to 35% too narrow, by our tests."], "structure": {"cell": {"a": 7.595, "b": 4.68, "c": 9.299, "beta": 87.72}, "sites": [["Sr", "2e", 0.2524, 0.25, 0.4279], ["In", "2e", 0.7812, 0.25, 0.0688], ["Br", "2e", 0.3615, 0.25, 0.1078], ["Br", "2e", 0.9795, 0.25, 0.6859], ["Cl", "2e", 0.6397, 0.25, 0.4088]], "relaxed_in": "r²SCAN+rVV10", "starting_structure": "a calculated one from the Alexandria database"}, "values": {"r²SCAN_gap_without_the_coupling_eV": 3.13, "r²SCAN_gap_with_the_coupling_eV": 3.09, "valence_top_at": "near k = (0.21, 0, 0.12)", "conduction_bottom_at": "zone-boundary point k = (0.5, 0, 0)", "valence_spin_splitting_meV": 0, "valence_spin_splitting_coefficient_α_eV_Å": 0, "conduction_spin_splitting_meV": 0, "conduction_spin_splitting_coefficient_α_eV_Å": 0}, "ground_state": {"method": "r²SCAN+rVV10", "program": "dft", "energy_above_hull_meV_per_atom": 66, "magnetic_order": "none"}, "notes_on_the_results": {"notes": ["Without the coupling, neither edge is a threefold level that lies clear of the other bands, so no split-off energy is given."]}, "run_times": {"this_property": ["r²SCAN single point, 2 runs (10 atoms): 13 s (32 k-points) and 28 s (120 k-points) on 4 vCPUs (Intel Xeon).", "r²SCAN single point with band energies (10 atoms, 32 k-points, bands at 85 k-points): 8 s on 16 vCPUs (Intel Xeon).", "r²SCAN single point with band energies, 2 runs (10 atoms, 32 k-points): 11 s (bands at 15 k-points) and 21 s (bands at 20 k-points) on 4 vCPUs (Intel Xeon).", "r²SCAN+SOC single point with band energies (10 atoms, 32 k-points, with a search for the band edges over many further k-points): 21 s on 16 vCPUs (Intel Xeon).", "Together these used 13 vCPU-minutes."]}}